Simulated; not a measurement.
{"formula": "C15H18N2O4S", "space_group": "P-1", "property": "spin–orbit splittings at the band edges", "method": {"name": "r²SCAN with spin–orbit coupling", "program": "dft", "known_error": "In our tests on 11 semiconductors with no atom heavier than tellurium, r²SCAN's split-off energies were typically 5% under the measured ones (in Carrier and Wei, arXiv:cond-mat/0403409), while its gaps are usually too narrow, and its spin splittings have had only one test against measurement (Sakano et al., arXiv:1205.3005)."}, "notes": ["The bands, and so the gap, were made self-consistent with spin–orbit coupling, with no atom moved.", "The crystal has an inversion, which with time reversal keeps every level twofold, so no band's spins are split.", "Coordinates of k are in the reciprocal axes of the conventional cell.", "The remaining notes are on the crystal's structure and ground state.", "In a crystal of molecules, the gap in r²SCAN+rVV10 was typically 35 to 45% narrower than by G₀W₀ in our tests."], "structure": {"cell": {"a": 8.088, "b": 9.72, "c": 10.288, "alpha": 94.61, "beta": 108.71, "gamma": 107.03}, "sites": [["C", "2i", 0.0085, 0.1233, 0.1744], ["C", "2i", 0.0159, 0.0864, 0.7094], ["C", "2i", 0.1787, 0.99, 0.9056], ["C", "2i", 0.1898, 0.1243, 0.839], ["C", "2i", 0.2273, 0.6383, 0.1483], ["C", "2i", 0.2291, 0.6288, 0.7217], ["C", "2i", 0.2375, 0.642, 0.859], ["C", "2i", 0.2464, 0.5062, 0.6553], ["C", "2i", 0.253, 0.6158, 0.2955], ["C", "2i", 0.2546, 0.5287, 0.932], ["C", "2i", 0.2612, 0.3994, 0.8628], ["C", "2i", 0.2622, 0.393, 0.7265], ["C", "2i", 0.2687, 0.2721, 0.9303], ["C", "2i", 0.3162, 0.0357, 0.8362], ["C", "2i", 0.4164, 0.0934, 0.3216], ["H", "2i", -0.0091, 0.7648, 0.8057], ["H", "2i", 0.0413, 0.1112, 0.6148], ["H", "2i", 0.0736, 0.8558, 0.27], ["H", "2i", 0.1013, 0.1224, 0.1171], ["H", "2i", 0.1209, 0.5982, 0.3103], ["H", "2i", 0.2304, 1.004, 0.0183], ["H", "2i", 0.3533, 0.7168, 0.3662], ["H", "2i", 0.2115, 0.7173, 0.6669], ["H", "2i", 0.2339, 0.7401, 0.9127], ["H", "2i", 0.2493, 0.4981, 0.5505], ["H", "2i", 0.2795, 0.2983, 0.6768], ["H", "2i", 0.2905, 0.977, 0.7339], ["H", "2i", 0.3039, 0.4589, 0.1165], ["H", "2i", 0.3021, 0.525, 0.3222], ["H", "2i", 0.3566, 0.9751, 0.2829], ["H", "2i", 0.4189, 0.1538, 0.237], ["H", "2i", 0.4607, 0.0864, 0.9035], ["H", "2i", 0.4446, 0.8807, 0.6012], ["O", "2i", 0.1772, 0.739, 0.1044], ["O", "2i", 0.3077, 0.0868, 0.534], ["O", "2i", 0.3304, 0.3061, 0.4226], ["O", "2i", 0.3356, 0.2851, 0.0583], ["N", "2i", 0.0672, 0.0747, 0.3091], ["N", "2i", 0.2649, 0.5389, 0.0704], ["S", "2i", 0.2849, 0.1498, 0.4097]], "relaxed_in": "r²SCAN+rVV10", "starting_structure": "a measured one from the Crystallography Open Database"}, "values": {"r²SCAN_gap_without_the_coupling_eV": 3.02, "r²SCAN_gap_with_the_coupling_eV": 3.02, "valence_top_at": "near k = (0.33, 0.42, −0.58)", "conduction_bottom_at": "near k = (0.04, 0.17, 0.04)", "valence_spin_splitting_meV": 0, "valence_spin_splitting_coefficient_α_eV_Å": 0, "conduction_spin_splitting_meV": 0, "conduction_spin_splitting_coefficient_α_eV_Å": 0}, "ground_state": {"method": "r²SCAN+rVV10", "program": "dft", "energy_above_hull_meV_per_atom": 214, "magnetic_order": "none"}, "notes_on_the_results": {"notes": ["Without the coupling, neither edge is a threefold level that lies clear of the other bands, so no split-off energy is given.", "The remaining notes are on the crystal's structure and ground state.", "Its volume ends 7% smaller than in the measured structure from which it began. The calculation leaves out thermal and zero-point expansion."]}, "run_times": {"this_property": ["r²SCAN single point, 2 runs (80 atoms): 16 s (18 k-points) and 40 s (60 k-points) on 16 vCPUs (Intel Xeon).", "r²SCAN single point with band energies, 2 runs (80 atoms, 18 k-points): 40 s (bands at 39 k-points) and 42 s (bands at 69 k-points) on 16 vCPUs (Intel Xeon).", "r²SCAN+SOC single point with band energies (80 atoms, 18 k-points, with a search for the band edges over many further k-points): 2.1 min on 16 vCPUs (Intel Xeon).", "Together these used 70 vCPU-minutes."]}}